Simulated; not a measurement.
{"formula": "Ca2PdCu2", "space_group": "Immm", "property": "Bader charges", "method": {"name": "r²SCAN, with Bader's analysis of the density", "program": "our DFT code", "known_error": "In our tests on over 100 crystals, our DFT code's and VASP's mean charges of an element differed by 0.01 e in the median, and by about 0.3 e at most, in perchlorates, where our DFT code's match a calculation with all the electrons."}, "notes": ["A Bader charge is not an oxidation state: in a salt it's usually smaller, and in an alloy it also counts how the atoms share the space.", "Our own script averages the atoms' charges, and gives any maximum of the density on a bond between two like atoms of a non-metal or metalloid to those atoms.", "Electrons between the atoms, as in an electride, count as an atom's unless the density has a maximum there."], "structure": {"cell": {"a": 4.531, "b": 5.016, "c": 8.817}, "sites": [["Ca", "4i", 0, 0, 0.3076], ["Pd", "2b", 0, 0.5, 0.5], ["Cu", "4g", 0, 0.2536, 0]], "relaxed_in": "r²SCAN", "starting_structure": "a calculated one from the Alexandria database"}, "values": {"mean_charges_e": {"Ca": 1.33, "Pd": -1.3, "Cu": -0.68}, "mean_basin_volumes_Å3": {"Ca": 14.7, "Pd": 28.9, "Cu": 21.0}}, "ground_state": {"method": "r²SCAN", "program": "our DFT code", "energy_above_hull_meV_per_atom": 34, "magnetic_order": "none"}, "run_times": {"this_property": ["Our DFT code, r²SCAN single point with Bader charges (5 atoms, 864 k-points): 18 s on 4 vCPUs (AMD EPYC)."]}}